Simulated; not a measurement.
{"subject": "A step of wet etching: the Si–C bond of Si(OH)F₂–CH₃, attacked in water by two HF, with 3 further water molecules", "context": "The cluster is a free molecule that stands for one site of a low-k organosilicate, with no lattice to hold it. The etchant is met in concentrated HF. Clusters and etchants are crossed systematically, so this needn't be a workable etch, and one step's rate isn't a film's etch rate.", "cluster_smiles": "O[Si:1](F)(F)[CH3:2]", "etchant_smiles": "[FH:3].F", "numbered_atoms": "1 is the centre, 2 leaves it, and 3 or an atom like it attacks. Protons on N, O, S and halogens are free to move, so the names are of the starting forms.", "total_charge": 0, "method": {"search": "A learned potential (OrbMol-v2), with a correction for the solvent that we fitted to DFT, searched at random for the complexes, intermediates and saddles, with protons passing directly or by way of the other molecules. It kept only paths on which the named etchant breaks the named bond, though a water may bind the centre too, and which leave the cluster's other bonds whole. So an attack by another of the molecules, on another bond or on a capping group may be faster. Most of that search ran on a quicker network that we taught to copy the potential, which then refined the lowest. All structures are closed shells, so no path by way of radicals, or of the solid's own electrons and holes, was searched.", "structures_and_vibrations": "B3LYP-D4 in PySCF, in a C-PCM continuum of water with SMD's radii (but at least 2 Å for metals), then converged the lowest candidates, followed each saddle downhill to both its ends by relaxations in short steps, and gave the vibrations, by differences of its forces. Its basis is def2-SVP on H to F, and def2-TZVP on heavier atoms without the main groups' f functions, with diffuse functions on N, chalcogens and halogens. Every structure, vibration and energy here is from DFT or beyond. ", "energies": "Final energies are single points by PySCF, in the def2-TZVPD basis with density fitting, in SMD's continuum of water at 25 °C, with SMD18's radii for Br and I and at least 2 Å for each metal. Elements past Kr have def2's scalar-relativistic core potentials, and there is no other relativity, no spin–orbit coupling and no counterpoise correction. The second continuum is C-PCM, with 1.2 times the van der Waals radii (1.32 Å for H, and at least 2.4 Å for metals) and no surface tensions. The values in a vacuum are on the same structures. There most ions with two or more negative charges don't bind their last electrons, which only the basis holds in. CCSD(T) is a composite estimate of its basis limit in a vacuum, with ωB97M-V's solvation energy added: Hartree–Fock in quadruple zeta, MP2's correlation extrapolated from triple and quadruple zeta (both by PySCF), and Psi4's DLPNO-CCSD(T) less its local MP2 in triple zeta, with its normal cut-offs, but for a tight one on pairs and looser ones on triples. The bases are jun-cc-pV(n+d)Z for H, B to F and Al to Cl, cc-pwCVnZ for the d block, and aug-cc-pwCVnZ less its highest diffuse shell for the heavier p block, with core potentials from Cu on. The d block's outer cores and the heavier p block's d shells are correlated, and other cores are frozen. On 14 small reactions of ours, the local approximation was 0.014 eV (0.6% of their mean size) from canonical CCSD(T) on average, and at most 0.04 eV (3%), and bound every complex a little too weakly.", "charges_and_bond_orders": "Charges, Wiberg's bond orders (both in intrinsic atomic orbitals) and frontier levels are ωB97M-V's in SMD. Atoms are numbered by their lines in that point's own structure, and angles are in degrees.", "free_energies": "A free energy adds to each method's energy the zero-point and thermal terms of a rigid rotor and harmonic oscillator, with Grimme's free-rotor entropy for soft modes, at 1 mol/L. Each state is the lowest arrangement that was found for it, with no symmetry number or entropy of conformers, so values are for one bond. Changes of conformer and of hydrogen bonds, the moves of protons away from an intermediate's centre or within the reactants' and products' complexes, and a metal's uptake of water are all taken to be fast.", "barriers_and_rates": "The barrier is the largest rise in free energy along the path, from the separate reactants, their complex, or any intermediate that is reached before that rise's top. B3LYP-D4, with estimated thermal terms, judges which minima off the path are so reached. But where such a minimum seemed deep enough to raise the barrier, and its way in lay within about 30 kJ/mol of that top, ωB97M-V at 25 °C settles it for all methods. Every method's barrier is along the path that is lowest by ωB97M-V, which needn't be its own lowest. Rates are Eyring's, with no tunnelling or recrossing. The continuum is that of pure water at 25 °C at every temperature, which is a rough stand-in for a hot or concentrated bath, and its own entropy is counted in the energy. Bringing molecules together costs a gas's entropy here, so a barrier from the separate reactants probably grows too fast with temperature, by roughly 15 kJ/mol in 100 K, and these rates give no reliable activation energy."}, "known_errors": "These calculations missed their check against measurements, in every method. On 31 measured rates of molecules in water, ωB97M-V's barriers are 13 kJ/mol (17%) off on average, which is over a hundredfold in rate. It orders 49 of 53 clearly different pairs of molecules' rates rightly, but its differences are about as far off as the measured ones are large. Against 19 etch rates of Si, Ge and their compounds, each taken as one site's barrier, it's 27 kJ/mol (30%) off, and orders only 16 of 21 clear pairs rightly, so it doesn't predict selectivities. Its 22 activation energies are 30 kJ/mol (51%) too low on average. No molecule tested an oxidation, fluoride's attack on Si, or any bond of Si or Ge but Si–O, and nothing tested HfO₂, ZrO₂, a low-k film or any III–V compound but AlN. In our own tests, three new searches in place of the one, with an earlier and less thorough way of following them up, moved 102 barriers by 4 kJ/mol (6%) on average, 13 of them by over 10, and by at most 26. Converging and vibrating the structures again in a triple-zeta basis on every atom moved 21 smaller cases' barriers by 1.2 kJ/mol (1.4%) on average, and by at most 4. The forces leave out the grid's response. Adding it, on a finer grid, moved 34 structures' free energies by 0.3 kJ/mol on average (0.4% of a typical barrier), and by at most 3.", "separate_reactants": {"about": "The zero of every level is the cluster alone at 1 mol/L, and the etchant together with its waters at 1 mol/L, each in the continuum. That leaves out the coming together of HF and HF from a dilute bath, whose free energy is +4 kJ/mol by ωB97M-V at 1 mol/L, from three waters round each.", "cluster": {"centre": "Si2", "centre's_charge": 1.98, "centre's_neighbours": [{"atoms": "Si2–C1", "group": "CH₃, which leaves", "length_ang": 1.822, "bond_order": 0.84, "charge": -0.96}, {"atoms": "Si2–O3", "group": "OH", "length_ang": 1.622, "bond_order": 0.8, "charge": -0.91, "hydrogen_bonds_accepted": 0, "angle_from_the_leaving_atom": 112}, {"atoms": "Si2–F4", "group": "F", "length_ang": 1.613, "bond_order": 0.63, "charge": -0.59, "hydrogen_bonds_accepted": 0, "angle_from_the_leaving_atom": 112}, {"atoms": "Si2–F5", "group": "F", "length_ang": 1.613, "bond_order": 0.63, "charge": -0.59, "hydrogen_bonds_accepted": 0, "angle_from_the_leaving_atom": 112}], "highest_filled_eV": -12.235, "lowest_empty_eV": 0.772}, "etchant_with_its_waters": {"molecules": "2 HF + 3 H₂O", "highest_filled_eV": -11.835}}, "mechanism": "associative: the centre takes a new group, and the bond breaks afterwards", "lowest_path_found": [{"point": "the reactants' complex", "molecules": "SiCH₄OF₂ + HF₂⁻ + H₃O⁺ + 2 H₂O", "free_energy_at_25_C_kJ_per_mol": {"ωB97M-V": 30.6, "PBE0-D3(BJ)": 24.4, "r²SCAN-D4": 21.9, "LC-ωPBE-D3(BJ)": 30.0, "CCSD(T)": 35.1, "ωB97M-V in C-PCM": 35.4}, "energy_without_thermal_terms_by_ωB97M-V_kJ_per_mol": -23.2, "centre": "Si2", "centre's_charge": 1.97, "centre's_neighbours": [{"atoms": "Si2–C5", "group": "CH₃, which leaves", "length_ang": 1.824, "bond_order": 0.83, "charge": -0.96}, {"atoms": "Si2–O1", "group": "OH", "length_ang": 1.617, "bond_order": 0.8, "charge": -0.9, "hydrogen_bonds_accepted": 1, "angle_from_the_leaving_atom": 117}, {"atoms": "Si2–F3", "group": "F", "length_ang": 1.623, "bond_order": 0.61, "charge": -0.57, "hydrogen_bonds_accepted": 1, "angle_from_the_leaving_atom": 110}, {"atoms": "Si2–F4", "group": "F", "length_ang": 1.608, "bond_order": 0.64, "charge": -0.58, "hydrogen_bonds_accepted": 0, "angle_from_the_leaving_atom": 112}], "imaginary_modes_counted_as_real_per_cm": ["13i"]}, {"point": "saddle 1", "what": "Between the two ends of its descents, Si2–F6 forms, Si2–F7 forms, H11 moves from O9 to O1, H18 moves from F6 to O9 and H20 moves from F7 to O8.", "unstable_mode_per_cm": "202i", "that_mode_mostly_changes": ["F6–H18", "Si2–F6", "O1–H11", "O9–H18"], "free_energy_at_25_C_kJ_per_mol": {"ωB97M-V": 132.0, "PBE0-D3(BJ)": 145.6, "r²SCAN-D4": 126.0, "LC-ωPBE-D3(BJ)": 140.9, "CCSD(T)": 145.4, "ωB97M-V in C-PCM": 158.0}, "energy_without_thermal_terms_by_ωB97M-V_kJ_per_mol": 72.0, "centre": "Si2", "centre's_charge": 1.87, "centre's_neighbours": [{"atoms": "Si2–C5", "group": "CH₃, which leaves", "length_ang": 1.884, "bond_order": 0.77, "charge": -0.92}, {"atoms": "Si2–O1", "group": "OH", "length_ang": 1.766, "bond_order": 0.56, "charge": -0.86, "hydrogen_bonds_accepted": 1, "angle_from_the_leaving_atom": 97}, {"atoms": "Si2–F3", "group": "F", "length_ang": 1.672, "bond_order": 0.55, "charge": -0.62, "hydrogen_bonds_accepted": 0, "angle_from_the_leaving_atom": 163}, {"atoms": "Si2–F4", "group": "F", "length_ang": 1.665, "bond_order": 0.55, "charge": -0.63, "hydrogen_bonds_accepted": 0, "angle_from_the_leaving_atom": 100}, {"atoms": "Si2–F6", "group": "F", "length_ang": 2.279, "bond_order": 0.19, "charge": -0.6, "hydrogen_bonds_accepted": 2, "angle_from_the_leaving_atom": 86}, {"atoms": "Si2–F7", "group": "F", "length_ang": 1.828, "bond_order": 0.4, "charge": -0.55, "hydrogen_bonds_accepted": 1, "angle_from_the_leaving_atom": 89}], "other_changing_bonds": [{"atoms": "O1–H11", "length_ang": 1.488, "bond_order": 0.21}, {"atoms": "F6–H18", "length_ang": 1.287, "bond_order": 0.29}, {"atoms": "F7–H20", "length_ang": 1.325, "bond_order": 0.25}, {"atoms": "O8–H20", "length_ang": 1.075, "bond_order": 0.56}, {"atoms": "O9–H11", "length_ang": 1.048, "bond_order": 0.61}, {"atoms": "O9–H18", "length_ang": 1.099, "bond_order": 0.54}], "other_imaginary_modes_counted_as_real_per_cm": ["116i"]}, {"point": "intermediate 1", "what": "an adduct", "molecules": "SiCH₅OF₄⁻ + H₃O⁺ + 2 H₂O", "free_energy_at_25_C_kJ_per_mol": {"ωB97M-V": 43.1, "PBE0-D3(BJ)": 58.8, "r²SCAN-D4": 42.9, "LC-ωPBE-D3(BJ)": 55.6, "CCSD(T)": 50.3, "ωB97M-V in C-PCM": 58.7}, "energy_without_thermal_terms_by_ωB97M-V_kJ_per_mol": -30.4, "centre": "Si2", "centre's_charge": 1.89, "centre's_neighbours": [{"atoms": "Si2–C5", "group": "CH₃, which leaves", "length_ang": 1.892, "bond_order": 0.74, "charge": -0.92}, {"atoms": "Si2–O1", "group": "OH₂", "length_ang": 2.069, "bond_order": 0.3, "charge": -0.68, "hydrogen_bonds_accepted": 0, "angle_from_the_leaving_atom": 90}, {"atoms": "Si2–F3", "group": "F", "length_ang": 1.7, "bond_order": 0.51, "charge": -0.6, "hydrogen_bonds_accepted": 1, "angle_from_the_leaving_atom": 98}, {"atoms": "Si2–F4", "group": "F", "length_ang": 1.746, "bond_order": 0.48, "charge": -0.59, "hydrogen_bonds_accepted": 1, "angle_from_the_leaving_atom": 171}, {"atoms": "Si2–F6", "group": "F", "length_ang": 1.7, "bond_order": 0.51, "charge": -0.65, "hydrogen_bonds_accepted": 0, "angle_from_the_leaving_atom": 94}, {"atoms": "Si2–F7", "group": "F", "length_ang": 1.729, "bond_order": 0.48, "charge": -0.62, "hydrogen_bonds_accepted": 1, "angle_from_the_leaving_atom": 94}], "imaginary_modes_counted_as_real_per_cm": ["36i"]}, {"point": "saddle 2", "what": "Between the two ends of its descents, Si2–C5 breaks, H15 moves from O10 to O8, H18 moves from O8 to C5 and H19 moves from O1 to O9.", "unstable_mode_per_cm": "1332i", "that_mode_mostly_changes": ["O8–H18", "C5–H18"], "free_energy_at_25_C_kJ_per_mol": {"ωB97M-V": 136.9, "PBE0-D3(BJ)": 150.0, "r²SCAN-D4": 123.3, "LC-ωPBE-D3(BJ)": 149.3, "CCSD(T)": 147.7, "ωB97M-V in C-PCM": 146.8}, "energy_without_thermal_terms_by_ωB97M-V_kJ_per_mol": 68.5, "centre": "Si2", "centre's_charge": 1.95, "centre's_neighbours": [{"atoms": "Si2–C5", "group": "CH₄, which leaves", "length_ang": 2.107, "bond_order": 0.43, "charge": -0.94}, {"atoms": "Si2–O1", "group": "OH₂", "length_ang": 1.897, "bond_order": 0.41, "charge": -0.68, "hydrogen_bonds_accepted": 0, "angle_from_the_leaving_atom": 179}, {"atoms": "Si2–F3", "group": "F", "length_ang": 1.709, "bond_order": 0.49, "charge": -0.62, "hydrogen_bonds_accepted": 1, "angle_from_the_leaving_atom": 92}, {"atoms": "Si2–F4", "group": "F", "length_ang": 1.677, "bond_order": 0.53, "charge": -0.64, "hydrogen_bonds_accepted": 0, "angle_from_the_leaving_atom": 88}, {"atoms": "Si2–F6", "group": "F", "length_ang": 1.687, "bond_order": 0.52, "charge": -0.64, "hydrogen_bonds_accepted": 0, "angle_from_the_leaving_atom": 93}, {"atoms": "Si2–F7", "group": "F", "length_ang": 1.679, "bond_order": 0.52, "charge": -0.64, "hydrogen_bonds_accepted": 0, "angle_from_the_leaving_atom": 96}], "other_changing_bonds": [{"atoms": "C5–H18", "length_ang": 1.361, "bond_order": 0.4}, {"atoms": "O8–H18", "length_ang": 1.279, "bond_order": 0.37}]}, {"point": "the products' complex", "molecules": "SiHOF₄⁻ + CH₄ + H₃O⁺ + 2 H₂O", "free_energy_at_25_C_kJ_per_mol": {"ωB97M-V": -90.6, "PBE0-D3(BJ)": -77.8, "r²SCAN-D4": -94.6, "LC-ωPBE-D3(BJ)": -81.3, "CCSD(T)": -93.3, "ωB97M-V in C-PCM": -80.3}, "energy_without_thermal_terms_by_ωB97M-V_kJ_per_mol": -150.1, "centre": "Si2", "centre's_charge": 2.06, "centre's_neighbours": [{"atoms": "Si2–C5", "group": "CH₄, which leaves", "length_ang": 4.043, "bond_order": 0, "charge": -0.67}, {"atoms": "Si2–O1", "group": "OH", "length_ang": 1.675, "bond_order": 0.67, "charge": -0.86, "hydrogen_bonds_accepted": 1}, {"atoms": "Si2–F3", "group": "F", "length_ang": 1.699, "bond_order": 0.5, "charge": -0.62, "hydrogen_bonds_accepted": 1}, {"atoms": "Si2–F4", "group": "F", "length_ang": 1.631, "bond_order": 0.6, "charge": -0.6, "hydrogen_bonds_accepted": 0}, {"atoms": "Si2–F6", "group": "F", "length_ang": 1.687, "bond_order": 0.53, "charge": -0.65, "hydrogen_bonds_accepted": 0}, {"atoms": "Si2–F7", "group": "F", "length_ang": 1.631, "bond_order": 0.6, "charge": -0.6, "hydrogen_bonds_accepted": 0}], "imaginary_modes_counted_as_real_per_cm": ["32i"]}], "barrier": {"at_25_C_kJ_per_mol": {"ωB97M-V": 136.9, "PBE0-D3(BJ)": 150.0, "r²SCAN-D4": 126.0, "LC-ωPBE-D3(BJ)": 149.3, "CCSD(T)": 147.7, "ωB97M-V in C-PCM": 158.0}, "range_over_the_methods_kJ_per_mol": 32.0, "that_range_as_percent_of_ωB97M-V's_barrier": 23, "by_ωB97M-V_it_runs": "from the separate reactants to saddle 2", "its_parts_by_ωB97M-V_kJ_per_mol": {"energy_in_a_vacuum": 108.4, "the_continuum": -39.9, "zero_point_energy": 9.9, "thermal_enthalpy": -2.5, "minus_T_times_entropy": 61.0}, "the_same_rise_by_the_structures'_B3LYP-D4_kJ_per_mol": 173.8}, "rates": [{"celsius": 25, "barrier_by_ωB97M-V_kJ_per_mol": 136.9, "log10_of_the_rate_per_second_with_1_mol_per_L_of_etchant_with_its_parts_together": {"ωB97M-V": -11.2, "PBE0-D3(BJ)": -13.5, "r²SCAN-D4": -9.3, "LC-ωPBE-D3(BJ)": -13.4, "CCSD(T)": -13.1, "ωB97M-V in C-PCM": -14.9}}, {"celsius": 80, "barrier_by_ωB97M-V_kJ_per_mol": 147.9, "log10_of_the_rate_per_second_with_1_mol_per_L_of_etchant_with_its_parts_together": {"ωB97M-V": -9.0, "PBE0-D3(BJ)": -11.0, "r²SCAN-D4": -7.3, "LC-ωPBE-D3(BJ)": -10.8, "CCSD(T)": -10.6, "ωB97M-V in C-PCM": -12.0}}], "another_path": {"mechanism": "associative: the centre takes a new group, and the bond breaks afterwards", "points": ["the reactants' complex", {"point": "saddle 3", "what": "Between the two ends of its descents, Si2–F7 forms, H11 moves from O9 to O1, H15 moves from O10 to F6, H19 moves from F6 to O9 and H21 moves from F7 to O10.", "unstable_mode_per_cm": "232i", "that_mode_mostly_changes": ["F7–H21", "Si2–F7", "O10–H21"], "free_energy_at_25_C_kJ_per_mol": {"ωB97M-V": 53.3, "PBE0-D3(BJ)": 57.4, "r²SCAN-D4": 47.6, "LC-ωPBE-D3(BJ)": 56.8, "CCSD(T)": 62.4, "ωB97M-V in C-PCM": 64.9}, "energy_without_thermal_terms_by_ωB97M-V_kJ_per_mol": -0.4, "centre": "Si2", "centre's_charge": 1.92, "centre's_neighbours": [{"atoms": "Si2–C5", "group": "CH₃, which leaves", "length_ang": 1.85, "bond_order": 0.8, "charge": -0.94}, {"atoms": "Si2–O1", "group": "OH", "length_ang": 1.649, "bond_order": 0.74, "charge": -0.89, "hydrogen_bonds_accepted": 1, "angle_from_the_leaving_atom": 122}, {"atoms": "Si2–F3", "group": "F", "length_ang": 1.625, "bond_order": 0.62, "charge": -0.59, "hydrogen_bonds_accepted": 0, "angle_from_the_leaving_atom": 118}, {"atoms": "Si2–F4", "group": "F", "length_ang": 1.663, "bond_order": 0.55, "charge": -0.63, "hydrogen_bonds_accepted": 0, "angle_from_the_leaving_atom": 100}, {"atoms": "Si2–F7", "group": "F", "length_ang": 2.112, "bond_order": 0.23, "charge": -0.58, "hydrogen_bonds_accepted": 1, "angle_from_the_leaving_atom": 84}], "other_changing_bonds": [{"atoms": "F6–H19", "length_ang": 1.059, "bond_order": 0.49}, {"atoms": "F7–H21", "length_ang": 1.201, "bond_order": 0.35}, {"atoms": "O9–H19", "length_ang": 1.32, "bond_order": 0.32}, {"atoms": "O10–H21", "length_ang": 1.151, "bond_order": 0.47}]}, {"point": "intermediate 2", "what": "an adduct", "molecules": "SiCH₅OF₃ + HF + 3 H₂O", "free_energy_at_25_C_kJ_per_mol": {"ωB97M-V": 29.6, "PBE0-D3(BJ)": 36.0, "r²SCAN-D4": 30.5, "LC-ωPBE-D3(BJ)": 36.4, "CCSD(T)": 30.4, "ωB97M-V in C-PCM": 35.2}, "energy_without_thermal_terms_by_ωB97M-V_kJ_per_mol": -36.7, "centre": "Si2", "centre's_charge": 1.94, "centre's_neighbours": [{"atoms": "Si2–C5", "group": "CH₃, which leaves", "length_ang": 1.852, "bond_order": 0.8, "charge": -0.94}, {"atoms": "Si2–O1", "group": "OH₂", "length_ang": 1.931, "bond_order": 0.39, "charge": -0.72, "hydrogen_bonds_accepted": 0, "angle_from_the_leaving_atom": 89}, {"atoms": "Si2–F3", "group": "F", "length_ang": 1.68, "bond_order": 0.54, "charge": -0.64, "hydrogen_bonds_accepted": 0, "angle_from_the_leaving_atom": 97}, {"atoms": "Si2–F4", "group": "F", "length_ang": 1.633, "bond_order": 0.61, "charge": -0.6, "hydrogen_bonds_accepted": 0, "angle_from_the_leaving_atom": 124}, {"atoms": "Si2–F6", "group": "F", "length_ang": 1.646, "bond_order": 0.59, "charge": -0.58, "hydrogen_bonds_accepted": 1, "angle_from_the_leaving_atom": 121}]}, {"point": "saddle 4", "what": "Between the two ends of its descents, Si2–C5 breaks, H11 moves from F7 to O9, H15 moves from O1 to O8, H19 moves from O9 to C5 and H20 moves from O8 to F7.", "unstable_mode_per_cm": "1164i", "that_mode_mostly_changes": ["O9–H19", "C5–H19"], "free_energy_at_25_C_kJ_per_mol": {"ωB97M-V": 148.1, "PBE0-D3(BJ)": 146.8, "r²SCAN-D4": 129.9, "LC-ωPBE-D3(BJ)": 150.6, "CCSD(T)": 157.4, "ωB97M-V in C-PCM": 153.6}, "energy_without_thermal_terms_by_ωB97M-V_kJ_per_mol": 88.7, "centre": "Si2", "centre's_charge": 1.99, "centre's_neighbours": [{"atoms": "Si2–C5", "group": "CH₄, which leaves", "length_ang": 2.037, "bond_order": 0.44, "charge": -0.88}, {"atoms": "Si2–O1", "group": "OH", "length_ang": 1.659, "bond_order": 0.72, "charge": -0.87, "hydrogen_bonds_accepted": 1, "angle_from_the_leaving_atom": 129}, {"atoms": "Si2–F3", "group": "F", "length_ang": 1.671, "bond_order": 0.53, "charge": -0.63, "hydrogen_bonds_accepted": 0, "angle_from_the_leaving_atom": 86}, {"atoms": "Si2–F4", "group": "F", "length_ang": 1.68, "bond_order": 0.53, "charge": -0.64, "hydrogen_bonds_accepted": 0, "angle_from_the_leaving_atom": 86}, {"atoms": "Si2–F6", "group": "F", "length_ang": 1.634, "bond_order": 0.61, "charge": -0.59, "hydrogen_bonds_accepted": 0, "angle_from_the_leaving_atom": 115}], "other_changing_bonds": [{"atoms": "C5–H19", "length_ang": 1.316, "bond_order": 0.48}, {"atoms": "F7–H20", "length_ang": 1.04, "bond_order": 0.52}, {"atoms": "O8–H20", "length_ang": 1.356, "bond_order": 0.3}, {"atoms": "O9–H19", "length_ang": 1.349, "bond_order": 0.3}]}, "the products' complex"], "barrier_at_25_C_kJ_per_mol": {"ωB97M-V": 148.1, "PBE0-D3(BJ)": 146.8, "r²SCAN-D4": 129.9, "LC-ωPBE-D3(BJ)": 150.6, "CCSD(T)": 157.4, "ωB97M-V in C-PCM": 153.6}}, "a_third_path": {"mechanism": "associative: the centre takes a new group, and the bond breaks afterwards", "points": ["the reactants' complex", {"point": "saddle 5", "what": "Between the two ends of its descents, Si2–F6 forms and H18 moves from F6 to O9.", "unstable_mode_per_cm": "237i", "that_mode_mostly_changes": ["F6–H18", "Si2–F6", "O9–H18"], "free_energy_at_25_C_kJ_per_mol": {"ωB97M-V": 53.8, "PBE0-D3(BJ)": 57.8, "r²SCAN-D4": 48.6, "LC-ωPBE-D3(BJ)": 59.0, "CCSD(T)": 62.5, "ωB97M-V in C-PCM": 61.6}, "energy_without_thermal_terms_by_ωB97M-V_kJ_per_mol": -5.6, "centre": "Si2", "centre's_charge": 1.91, "centre's_neighbours": [{"atoms": "Si2–C5", "group": "CH₃, which leaves", "length_ang": 1.844, "bond_order": 0.82, "charge": -0.93}, {"atoms": "Si2–O1", "group": "OH", "length_ang": 1.646, "bond_order": 0.75, "charge": -0.88, "hydrogen_bonds_accepted": 1, "angle_from_the_leaving_atom": 123}, {"atoms": "Si2–F3", "group": "F", "length_ang": 1.625, "bond_order": 0.62, "charge": -0.59, "hydrogen_bonds_accepted": 0, "angle_from_the_leaving_atom": 118}, {"atoms": "Si2–F4", "group": "F", "length_ang": 1.655, "bond_order": 0.56, "charge": -0.63, "hydrogen_bonds_accepted": 0, "angle_from_the_leaving_atom": 102}, {"atoms": "Si2–F6", "group": "F", "length_ang": 2.206, "bond_order": 0.2, "charge": -0.6, "hydrogen_bonds_accepted": 1, "angle_from_the_leaving_atom": 82}], "other_changing_bonds": [{"atoms": "F6–H18", "length_ang": 1.195, "bond_order": 0.36}, {"atoms": "O9–H18", "length_ang": 1.158, "bond_order": 0.47}]}, {"point": "intermediate 3", "what": "an adduct", "molecules": "SiCH₄OF₃⁻ + HF + H₃O⁺ + 2 H₂O", "free_energy_at_25_C_kJ_per_mol": {"ωB97M-V": 38.0, "PBE0-D3(BJ)": 41.1, "r²SCAN-D4": 31.6, "LC-ωPBE-D3(BJ)": 41.9, "CCSD(T)": 44.3, "ωB97M-V in C-PCM": 48.9}, "energy_without_thermal_terms_by_ωB97M-V_kJ_per_mol": -31.2, "centre": "Si2", "centre's_charge": 1.91, "centre's_neighbours": [{"atoms": "Si2–C5", "group": "CH₃, which leaves", "length_ang": 1.86, "bond_order": 0.78, "charge": -0.94}, {"atoms": "Si2–O1", "group": "OH", "length_ang": 1.696, "bond_order": 0.66, "charge": -0.84, "hydrogen_bonds_accepted": 1, "angle_from_the_leaving_atom": 123}, {"atoms": "Si2–F3", "group": "F", "length_ang": 1.71, "bond_order": 0.51, "charge": -0.66, "hydrogen_bonds_accepted": 0, "angle_from_the_leaving_atom": 96}, {"atoms": "Si2–F4", "group": "F", "length_ang": 1.645, "bond_order": 0.6, "charge": -0.6, "hydrogen_bonds_accepted": 0, "angle_from_the_leaving_atom": 120}, {"atoms": "Si2–F6", "group": "F", "length_ang": 1.788, "bond_order": 0.41, "charge": -0.6, "hydrogen_bonds_accepted": 2, "angle_from_the_leaving_atom": 91}]}, {"point": "saddle 6", "what": "Between the two ends of its descents, Si2–C5 breaks, H15 moves from F7 to C5 and H16 moves from O9 to F7.", "unstable_mode_per_cm": "877i", "that_mode_mostly_changes": ["F7–H15", "C5–H15"], "free_energy_at_25_C_kJ_per_mol": {"ωB97M-V": 149.1, "PBE0-D3(BJ)": 147.5, "r²SCAN-D4": 129.2, "LC-ωPBE-D3(BJ)": 151.2, "CCSD(T)": 159.5, "ωB97M-V in C-PCM": 159.6}, "energy_without_thermal_terms_by_ωB97M-V_kJ_per_mol": 84.1, "centre": "Si2", "centre's_charge": 1.99, "centre's_neighbours": [{"atoms": "Si2–C5", "group": "CH₄, which leaves", "length_ang": 2.058, "bond_order": 0.42, "charge": -0.86}, {"atoms": "Si2–O1", "group": "OH", "length_ang": 1.66, "bond_order": 0.73, "charge": -0.86, "hydrogen_bonds_accepted": 1, "angle_from_the_leaving_atom": 134}, {"atoms": "Si2–F3", "group": "F", "length_ang": 1.67, "bond_order": 0.54, "charge": -0.63, "hydrogen_bonds_accepted": 0, "angle_from_the_leaving_atom": 86}, {"atoms": "Si2–F4", "group": "F", "length_ang": 1.63, "bond_order": 0.61, "charge": -0.59, "hydrogen_bonds_accepted": 0, "angle_from_the_leaving_atom": 111}, {"atoms": "Si2–F6", "group": "F", "length_ang": 1.679, "bond_order": 0.52, "charge": -0.61, "hydrogen_bonds_accepted": 1, "angle_from_the_leaving_atom": 85}], "other_changing_bonds": [{"atoms": "C5–H15", "length_ang": 1.282, "bond_order": 0.51}, {"atoms": "F7–H15", "length_ang": 1.306, "bond_order": 0.26}, {"atoms": "F7–H16", "length_ang": 1.43, "bond_order": 0.2}, {"atoms": "O9–H16", "length_ang": 1.037, "bond_order": 0.63}]}, "the products' complex"], "barrier_at_25_C_kJ_per_mol": {"ωB97M-V": 149.1, "PBE0-D3(BJ)": 147.5, "r²SCAN-D4": 129.2, "LC-ωPBE-D3(BJ)": 151.2, "CCSD(T)": 159.5, "ωB97M-V in C-PCM": 159.6}}, "net_reaction": {"about": "That bond's reaction with the neutral reagent, between separate molecules in the continuum with no explicit water, each at 1 mol/L but for water, which is pure. Against eight measured equilibria, ωB97M-V's net reactions are 28 kJ/mol (109%) too favourable for the four in which HF replaces a borate's OH, and 6 (47%) off on average for the rest. Against the NBS tables (Wagman et al., J. Phys. Chem. Ref. Data 11, Suppl. 2, 1982), ωB97M-V in SMD hydrates a lone HF 14 kJ/mol (43%) too weakly, and a water 4 kJ/mol (16%) too strongly, which by itself makes the side with HF too high.", "smiles": "C[Si](O)(F)F + F >> C + O[Si](F)(F)F", "free_energy_at_25_C_kJ_per_mol": {"ωB97M-V": -107.9, "PBE0-D3(BJ)": -101.8, "r²SCAN-D4": -116.0, "LC-ωPBE-D3(BJ)": -101.0, "CCSD(T)": -113.1, "ωB97M-V in C-PCM": -114.1}, "energy_without_thermal_terms_by_ωB97M-V_kJ_per_mol": -106.5}, "starts_in_the_search": 7890, "doubts": ["Some of these results are doubtful; see the notes after them."], "series": ["Si–CH₃, with OH or F on the centre, in which what changes is the number of F groups on the centre", "Si(OH)F₂–CH₃ with each etchant"], "structures_ang": {"the separate cluster": ["C -0.295 -0.477 1.139", "Si 0.006 0.411 -0.424", "O 0.866 -0.481 -1.469", "F 0.760 1.815 -0.174", "F -1.375 0.869 -1.122", "H -0.881 0.151 1.828", "H 0.661 -0.735 1.622", "H -0.852 -1.408 0.948", "H 1.111 -0.146 -2.347"], "the reactants' complex": ["O 0.212 0.632 1.188", "Si -1.089 -0.210 1.651", "F -1.669 -1.028 0.374", "F -2.224 0.896 1.922", "C -0.891 -1.345 3.066", "F 2.424 -0.540 0.676", "F 2.714 -0.550 -1.591", "O -1.216 -0.952 -2.468", "O 0.164 2.461 -0.880", "O 0.780 0.672 -2.599", "H 1.089 0.173 1.020", "H -0.581 -0.783 3.961", "H -0.118 -2.097 2.840", "H -1.837 -1.866 3.282", "H 2.579 -0.553 -0.428", "H 1.583 0.167 -2.216", "H -2.003 -0.625 -2.934", "H -1.477 -1.003 -1.530", "H 0.830 3.156 -0.763", "H 0.185 1.927 -0.052", "H 0.561 1.435 -1.942", "H -0.019 0.032 -2.577"], "saddle 1": ["O -1.998 1.149 0.080", "Si -0.286 0.981 0.481", "F 0.009 0.940 -1.164", "F 0.074 2.597 0.660", "C -0.520 0.498 2.287", "F -0.526 -1.237 0.018", "F 1.473 0.500 0.618", "O 2.948 0.265 -1.260", "O -2.538 -0.933 -1.167", "O 1.384 -2.474 -1.417", "H -2.533 0.017 -0.723", "H -1.404 1.004 2.711", "H -0.659 -0.584 2.417", "H 0.354 0.804 2.882", "H 2.778 0.953 -1.933", "H -2.562 1.238 0.862", "H 3.872 0.370 -0.961", "H -1.617 -1.258 -0.663", "H -3.291 -1.431 -0.803", "H 2.279 0.398 -0.429", "H 0.708 -1.994 -0.887", "H 2.054 -1.802 -1.612"], "intermediate 1": ["O 2.283 0.924 -1.096", "Si 0.984 0.561 0.472", "F -0.262 0.305 1.601", "F -0.137 1.279 -0.658", "C 2.407 -0.176 1.478", "F 1.298 2.147 0.994", "F 0.654 -0.923 -0.352", "O -2.952 0.060 1.337", "O -1.406 -1.983 -1.713", "O -2.454 0.262 -1.148", "H -0.559 -1.717 -1.286", "H 2.361 0.197 2.514", "H 2.359 -1.275 1.515", "H 3.398 0.099 1.083", "H -1.588 0.757 -1.041", "H -1.197 -2.119 -2.651", "H 1.893 1.480 -1.792", "H -3.259 -0.815 1.625", "H 3.108 1.366 -0.835", "H -2.148 -0.676 -1.460", "H -2.002 0.103 1.587", "H -2.781 0.145 -0.173"], "saddle 2": ["O -1.347 1.797 0.595", "Si -0.992 0.446 -0.688", "F 0.669 0.831 -0.582", "F -2.630 0.110 -0.814", "C -0.636 -1.056 -2.122", "F -1.146 1.654 -1.855", "F -0.882 -0.568 0.646", "O 1.015 -2.076 -0.390", "O 0.067 1.498 2.769", "O 1.900 -0.296 1.497", "H 0.731 0.812 2.537", "H -1.295 -1.934 -2.081", "H -1.131 -0.323 -2.775", "H 0.263 -1.288 -2.722", "H 1.362 -1.540 0.375", "H -0.453 1.116 3.494", "H -1.237 2.707 0.273", "H 0.202 -1.393 -1.104", "H -0.823 1.707 1.462", "H 2.854 -0.247 1.663", "H 1.786 -2.289 -0.944", "H 1.721 0.333 0.768"], "the products' complex": ["O -0.554 1.202 1.361", "Si 0.430 2.478 0.906", "F -0.229 2.390 -0.658", "F -0.090 4.020 1.024", "C 1.846 -1.144 -0.197", "F 1.091 2.568 2.456", "F 1.918 2.257 0.276", "O -1.851 -0.490 -0.092", "O -1.128 -2.886 0.516", "O -1.024 0.401 -2.348", "H -1.735 -3.556 0.162", "H 1.423 -0.945 0.798", "H 1.235 -0.638 -0.957", "H 1.846 -2.228 -0.387", "H -0.602 1.179 -1.926", "H -1.546 -1.442 0.126", "H -1.353 0.160 0.516", "H 2.877 -0.765 -0.241", "H -0.453 0.920 2.284", "H -0.256 -3.117 0.155", "H -1.549 -0.250 -1.044", "H -0.294 -0.112 -2.729"], "saddle 3": ["O -1.101 -0.051 -1.088", "Si -1.640 -0.980 0.163", "F -2.007 -2.516 -0.219", "F -3.209 -0.435 0.076", "C -1.255 -0.586 1.929", "F 1.659 2.055 0.400", "F 0.307 -1.798 0.134", "O 1.215 -0.241 -2.453", "O -0.520 2.486 -0.451", "O 2.171 -0.468 0.669", "H -0.848 1.597 -0.760", "H -2.106 -0.094 2.421", "H -0.381 0.081 1.990", "H -1.009 -1.504 2.484", "H 1.956 0.507 0.575", "H 2.426 -0.614 1.597", "H -0.225 -0.235 -1.517", "H 1.150 -0.848 -3.208", "H 0.698 2.269 0.009", "H -0.496 3.058 -1.235", "H 1.249 -1.110 0.422", "H 1.966 -0.574 -1.937"], "intermediate 2": ["O 0.074 -0.839 0.524", "Si 1.053 -1.352 -1.059", "F 2.073 -1.760 -2.330", "F 2.086 -2.009 0.022", "C -0.471 -2.192 -1.693", "F 1.297 0.252 -1.330", "F 0.772 3.007 1.748", "O -2.165 0.637 0.156", "O -0.195 2.462 -0.391", "O 1.417 0.420 2.391", "H -0.775 -0.338 0.395", "H -0.642 -3.111 -1.107", "H -0.374 -2.469 -2.751", "H -1.361 -1.557 -1.565", "H 0.355 2.792 0.832", "H -2.743 0.760 0.926", "H -2.748 0.348 -0.564", "H 0.420 1.832 -0.815", "H 1.217 1.375 2.281", "H 0.586 -0.368 1.257", "H -0.999 1.915 -0.215", "H 1.124 0.197 3.288"], "saddle 4": ["O -0.801 -0.523 -1.109", "Si 0.233 0.718 -1.485", "F 1.510 -0.339 -1.704", "F -0.887 1.920 -1.140", "C 1.493 1.743 -0.256", "F 0.277 1.159 -3.058", "F 1.076 -2.043 1.865", "O 0.069 -2.847 -0.153", "O 0.172 0.484 1.629", "O -2.473 0.167 0.984", "H 0.527 -0.427 1.770", "H 1.695 2.165 -1.264", "H 2.450 1.310 0.060", "H 1.217 2.638 0.319", "H -0.254 -2.010 -0.595", "H -1.591 -0.279 -0.579", "H 0.719 -3.238 -0.758", "H -0.808 0.383 1.518", "H 0.720 1.005 0.511", "H 0.669 -2.428 0.989", "H -3.033 0.959 1.008", "H -2.979 -0.519 1.449"], "saddle 5": ["O -0.165 -0.891 0.627", "Si 0.709 -1.447 -0.652", "F 2.038 -0.567 -0.967", "F 1.514 -2.618 0.196", "C -0.043 -2.418 -2.028", "F -0.186 0.244 -1.748", "F 1.593 2.530 1.101", "O -2.244 0.949 0.818", "O -0.429 2.279 -0.599", "O 1.184 0.595 2.454", "H -0.927 -0.279 0.522", "H 0.107 -3.496 -1.869", "H 0.417 -2.137 -2.989", "H -1.121 -2.214 -2.101", "H 0.358 2.432 -0.014", "H -2.443 1.111 1.754", "H -3.105 0.818 0.389", "H -0.259 1.300 -1.193", "H 2.003 0.154 2.731", "H 0.715 -0.045 1.856", "H -1.170 2.008 0.011", "H 1.454 1.694 1.701"], "intermediate 3": ["O 0.624 1.474 0.166", "Si -1.004 1.484 -0.311", "F -0.993 3.194 -0.326", "F -2.133 1.504 0.885", "C -1.543 1.266 -2.078", "F -0.953 -0.289 -0.087", "F 1.829 -1.508 2.504", "O 0.850 -1.875 -1.401", "O -0.547 -1.455 2.267", "O 2.272 -0.448 0.167", "H -0.971 -0.919 2.958", "H -1.694 2.221 -2.599", "H -2.482 0.690 -2.115", "H -0.789 0.680 -2.628", "H 0.024 -1.465 -1.065", "H 1.628 0.365 0.186", "H 1.030 2.353 0.215", "H 0.783 -1.482 2.436", "H -0.746 -1.000 1.410", "H 0.781 -2.818 -1.182", "H 2.220 -0.864 1.075", "H 1.815 -1.109 -0.479"], "saddle 6": ["O 0.725 1.046 1.575", "Si 0.899 -0.597 1.412", "F 0.143 -0.945 2.861", "F 2.334 -1.171 1.932", "C -0.265 -2.099 0.622", "F 1.472 -0.410 -0.155", "F -1.868 -0.123 0.415", "O 0.351 2.855 -0.435", "O -1.317 1.264 -1.545", "O 0.391 -0.282 -2.716", "H 0.305 1.337 2.399", "H -0.308 -2.293 -0.457", "H 0.670 -2.596 0.954", "H -1.044 -2.629 1.188", "H -0.914 -0.994 0.605", "H -1.607 0.690 -0.732", "H 0.551 2.275 0.341", "H -0.023 3.670 -0.064", "H -0.695 1.983 -1.152", "H -0.708 0.656 -2.095", "H 0.031 -1.119 -3.052", "H 0.877 -0.517 -1.901"]}, "notes_on_the_results": {"doubts": ["For saddle 1: a further imaginary mode of 116i cm⁻¹ remained, though it was pushed along that mode and relaxed again.", "The structures' own method gives a barrier 37 kJ/mol higher, so ωB97M-V's own saddle may lie elsewhere."]}, "run_times": ["search by a learned potential (OrbMol-v2) plus a model of solvation, 2 runs (13 to 22 atoms): 159 to 1,350 s each on 16 vCPUs (AMD EPYC, Intel Xeon).", "convergence of saddles, with the descents to their ends, by B3LYP-D4 in C-PCM water, in PySCF, 7 runs (22 atoms): 426 to 588 s each on 8 vCPUs (AMD EPYC, Intel Xeon).", "relaxation of the lowest candidates by B3LYP-D4 in C-PCM water, in PySCF, 7 runs (22 atoms): 101 to 325 s each on 8 vCPUs (AMD EPYC, Intel Xeon).", "vibrations by B3LYP-D4 in C-PCM water, in PySCF, 11 runs (22 atoms): 350 to 727 s each on 16 vCPUs (AMD EPYC, Intel Xeon).", "def2-TZVPD single points in PySCF, in four functionals in SMD water, and in ωB97M-V also in C-PCM and a vacuum, 18 runs (2 to 22 atoms): 11 to 656 s each on 4 vCPUs (AMD EPYC, Intel Xeon).", "search by a learned potential (OrbMol-v2) plus a model of solvation, 4 runs (2 to 9 atoms): 11 to 171 s each on 4 vCPUs (AMD EPYC).", "relaxation of the lowest candidates by B3LYP-D4 in C-PCM water, in PySCF, 5 runs (2 to 13 atoms): 12 to 132 s each on 4 vCPUs (AMD EPYC, Intel Xeon).", "vibrations by B3LYP-D4 in C-PCM water, in PySCF, 5 runs (2 to 13 atoms): 7 to 175 s each on 4 vCPUs (AMD EPYC)."]}